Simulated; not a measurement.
{"property": "core-level binding energies and their shifts (XPS)", "surface": "bare monoclinic ZrO₂(-111)", "species": "H2O2 (hydrogen peroxide), after a reaction on the surface. It is split into HO2 (bonded to the surface's Zr) and H (bonded to the surface's O). Within the adsorbate 1 O–H bond opened.", "structure_from": "r²SCAN+rVV10 in our DFT code relaxed it, after a search with a learned potential. That search was for the whole adsorbate and met this product on the way, so other products may lie lower, and the barrier to it wasn't calculated. In that functional it lies at -2.20 eV from the clean slab and the free adsorbate.", "series": ["Core levels of the products of the adsorption of oxidants on bare monoclinic ZrO₂(-111), changing the oxidant", "Core levels of the products of the adsorption of H2O2 on bare oxides, changing the oxide", "Core levels of the products of the adsorption of H2O2 on monoclinic ZrO₂(-111), changing how the surface is ended"], "slab": "The slab was cut from the bulk crystal, with 3 trilayers, of which the lowest is held. Its back is bare and relaxed. Here its cell has 74 O, 36 Zr and 2 H in all, on 1.33 nm², which makes 0.75 of the added species per nm².", "definition": "A binding energy is the energy that takes one electron out of that atom's core shell, with the other electrons relaxed and the nuclei held, as in the main line of an X-ray photoelectron spectrum (XPS). It counts from the clean face's vacuum level, with the substrate's own lines held where they are on the clean face, as spectra are aligned in practice. A measured spectrum counts from the sample's Fermi level, and so lies several eV lower, so it's the distances between the lines here, the substrate's included, that compare with one. A shift is this line less the other, so that a positive one is a higher binding energy. Its initial-state part is the change in the depth of the shell's Kohn–Sham level without a hole, and its final-state part is the rest, which is negative where the hole is better screened. Satellites, multiplets and vibrations are left out.", "method": "Plane-wave PAW DFT in VASP 6.6.1, in r²SCAN, HSE06 and PBEsol, all on that one structure, with a cutoff of 450 eV, real-space projectors, Gaussian smearing of 0.05 eV, the Γ point, and the Coulomb kernel cut off across the vacuum. The PAW files are O, Zr_sv and H. Each energy is the difference of two self-consistent total energies, with and without the hole (ΔSCF). The hole is spherical and has no spin, and the rest of the core is frozen. The runs have no spin. The electron leaves the slab. Our own classical correction turns the thin slab, with a hole in every cell, into a thick solid with one hole. It treats the hole as a charge in a layered dielectric (after Komsa and Pasquarello, Phys. Rev. Lett. 110, 095505, 2013), whose permittivity is the slab's own answer to a field in r²SCAN. With a hole the bands' fillings are held, with few or no empty bands, so VASP's warnings of too few bands and of their order are expected. The energy is minimised until a step gains under 3 meV, or for at most 16 steps (twice, if those still gain over 30), in PBEsol from the ground state's orbitals, and then in each other functional from the last one's. That aims at the state which grows out of the ground state, though where the hole pulls an empty level down, electrons can drift into it. Charges are Bader's, from critic2, and count the hole's own. They're only a rough guide to a shift, since a hole makes its atom's basin swell, and the border between two atoms of one element moves easily. So a species' gain of Bader electrons overstates what the hole draws from the slab, most of all where its atom is bonded to the surface. A bond here is a distance within about 0.4 Å of the sum of two covalent radii.", "scale": "The calculation gives only differences, so each functional is made to match one measured line of each element, which no shift depends on: O 1s at 539.9 eV in H2O gas (as given by Ozaki et al., 2016); Zr 3d5/2 at 178.8 eV from the Fermi level in zirconium (as given by the X-Ray Data Booklet), with HSE06 made to match r²SCAN on ZrCl4 gas instead. ", "known_errors": "Our lab check was on OH, water and small molecules on oxides, half of them on TiO₂. r²SCAN missed 14 measured shifts between two lines of one element in one sample by 0.30 eV on average, or 11% of their mean size (HSE06 by 0.31 eV and PBEsol by 0.29 eV), and by 1.1 at most, and had the right sign in 14 of the 14 of 0.2 eV or more. It missed 4 distances between lines of unlike elements by 0.34 eV on average, or 0.16% (HSE06 by 0.26 eV and PBEsol by 0.53 eV), and by 0.5 at most. That met our own marks. It had no case like this one, with such a species on this sort of substrate, so these values' errors may be larger. A transition metal's own line in a compound is less sure: r²SCAN missed 6 measured shifts of Ti, Cr, Fe and Co between gases by 0.45 eV on average, or 18% (HSE06 by 0.30 eV). The scale of Zr is set in a metallic crystal, and carries over to other materials less well. On such scales r²SCAN's binding energies of gases were off from measurements by -0.1 to +0.1 eV for Sn, -1.2 to -0.3 eV for Ti, -1.1 to -0.3 eV for Cr, +0.3 to +0.4 eV for Fe and +0.2 to +0.9 eV for Co (at most 0.3%), and no other element was tested. A distance between such a line and another element's has that error too, and shifts between like compounds should be surer. On the molecules by which we chose the PAW files, r²SCAN's shifts differed on average from those of all-electron PySCF, whose whole core relaxes, by 0.03 eV for O (2%; 8 molecules; 0.05 eV in the final-state part alone) and 0.05 eV for Zr (2%; 4 molecules; 0.05 eV in the final-state part alone). In tests on a few insulators and semiconductors, a line moved by 0.03 eV on average and 0.16 at most with the holes twice as far apart, at the same coverage (21 holes, in PBEsol); by 0.03 eV on average and 0.10 at most with a thicker slab (9 holes, in PBEsol); by 0.01 eV on average and 0.08 at most with a finer k-mesh (15 holes, in PBEsol); by 0.03 eV on average and 0.13 at most with a cutoff of 600 eV and exact projectors (9 holes, in r²SCAN). Between our thin slabs of one compound, the distance of the substrate's own lines from each other varies by up to about 0.4 eV (0.7 in SrTiO₃). No shift of a surface species from a free molecule was checked against measurements, and such a one also has the error of the face's vacuum level. The lines are for this coverage, and include the field of the species in the other cells. In three PBEsol tests outside metals, a quarter of the coverage moved a line by 0.14 to 0.37 eV, or 14 to 27% of the species' change to the vacuum level. A line also depends on its structure: bonds 0.02 Å shorter moved one molecule's Hf 4f by 0.22 eV.", "substrate": {"about": "Its own lines are of a hole on one atom near the clean slab's middle, which is only 4 Å under its outermost atoms, moved by their initial-state shifts to the mean of that element's atoms there.", "binding_energy_eV": {"Zr 3d5/2": {"r²SCAN": 186.73, "HSE06": 186.76, "PBEsol": 186.43}, "O 1s": {"r²SCAN": 535.15, "HSE06": 535.18, "PBEsol": 535.34}}, "standard_deviation_of_those_atoms'_levels_in_r²SCAN_eV": {"Zr": 0.09, "O": 0.29}, "electronic_permittivity_in_the_slab's_middle_in_r²SCAN": 4.9, "change_of_the_vacuum_level_from_the_clean_face's_in_r²SCAN_eV": -0.2}, "lines": [{"line": "O 1s", "atom": "O1", "which_is": "O in HO2, bonded to O, and to 2 Zr of the surface", "atoms_like_it_with_itself": 1, "bond_lengths_ang": {"O": [1.48], "surface Zr": [2.22, 2.6]}, "height_over_the_clean_face's_outermost_heavy_atom_ang": 0.3, "doubt": "Its energy was slow to settle, probably as electrons drifted into a level that the hole pulls down. So every functional's value may include some or all of that transfer, and a measured line may be split, or lie higher. ", "binding_energy_eV": {"r²SCAN": 537.18, "HSE06": 537.32, "PBEsol": 537.28}, "shifts": [{"from": "the substrate's own line", "eV": {"r²SCAN": 2.03, "HSE06": 2.14, "PBEsol": 1.94}, "initial-state_part_in_r²SCAN_eV": 1.4, "final-state_part_in_r²SCAN_eV": 0.63}, {"from": "free H2O2's O bonded to H and O", "eV": {"r²SCAN": -3.69, "HSE06": -3.57, "PBEsol": -3.69}, "initial-state_part_in_r²SCAN_eV": -0.42, "final-state_part_in_r²SCAN_eV": -3.27}], "in_r²SCAN": {"bader_charge_without_and_with_the_hole_e": [-0.65, -0.34], "species'_gain_of_bader_electrons_with_the_hole": 0.41, "correction_for_the_hole's_images_already_included_eV": 2.27}}, {"line": "O 1s", "atom": "O2", "which_is": "O in HO2, bonded to H and O, and to Zr of the surface", "atoms_like_it_with_itself": 1, "bond_lengths_ang": {"H": [0.98], "O": [1.48], "surface Zr": [2.38]}, "height_over_the_clean_face's_outermost_heavy_atom_ang": 1.0, "doubt": "Its energy was slow to settle, probably as electrons drifted into a level that the hole pulls down. So every functional's value may include some or all of that transfer, and a measured line may be split, or lie higher. ", "binding_energy_eV": {"r²SCAN": 538.53, "HSE06": 538.62, "PBEsol": 538.57}, "shifts": [{"from": "the substrate's own line", "eV": {"r²SCAN": 3.38, "HSE06": 3.44, "PBEsol": 3.23}, "initial-state_part_in_r²SCAN_eV": 2.48, "final-state_part_in_r²SCAN_eV": 0.9}, {"from": "free H2O2's O bonded to H and O", "eV": {"r²SCAN": -2.35, "HSE06": -2.27, "PBEsol": -2.4}, "initial-state_part_in_r²SCAN_eV": 0.67, "final-state_part_in_r²SCAN_eV": -3.02}], "in_r²SCAN": {"bader_charge_without_and_with_the_hole_e": [-0.75, -0.52], "species'_gain_of_bader_electrons_with_the_hole": 0.4, "correction_for_the_hole's_images_already_included_eV": 2.3}}, {"line": "Zr 3d5/2", "atom": "Zr3", "which_is": "surface Zr bonded to 7 O, and to O of the species", "atoms_like_it_with_itself": 1, "bond_lengths_ang": {"O": "2.06 to 2.30", "species O": [2.6]}, "height_over_the_clean_face's_outermost_heavy_atom_ang": -1.5, "binding_energy_eV": {"r²SCAN": 186.87, "HSE06": 186.91, "PBEsol": 186.54}, "shifts": [{"from": "the substrate's own line", "eV": {"r²SCAN": 0.13, "HSE06": 0.14, "PBEsol": 0.12}, "initial-state_part_in_r²SCAN_eV": 0.07, "final-state_part_in_r²SCAN_eV": 0.06}], "in_r²SCAN": {"bader_charge_without_and_with_the_hole_e": [2.66, 2.7], "correction_for_the_hole's_images_already_included_eV": 2.1}}, {"line": "O 1s", "atom": "O4", "which_is": "surface O bonded to H and 2 Zr", "atoms_like_it_with_itself": 1, "bond_lengths_ang": {"H": [0.96], "Zr": [2.18, 2.19]}, "height_over_the_clean_face's_outermost_heavy_atom_ang": 0.1, "binding_energy_eV": {"r²SCAN": 536.83, "HSE06": 536.84, "PBEsol": 536.86}, "shifts": [{"from": "the substrate's own line", "eV": {"r²SCAN": 1.68, "HSE06": 1.66, "PBEsol": 1.52}, "initial-state_part_in_r²SCAN_eV": 0.47, "final-state_part_in_r²SCAN_eV": 1.21}], "in_r²SCAN": {"bader_charge_without_and_with_the_hole_e": [-1.32, -0.87], "correction_for_the_hole's_images_already_included_eV": 2.25}}, {"line": "Zr 3d5/2", "atom": "Zr5", "which_is": "surface Zr bonded to 6 O, and to O of the species", "atoms_like_it_with_itself": 2, "bond_lengths_ang": {"O": [1.98, 2.06, 2.13, 2.25, 2.27, 2.38], "species O": [2.38]}, "height_over_the_clean_face's_outermost_heavy_atom_ang": -0.8, "binding_energy_eV": {"r²SCAN": 186.67, "HSE06": 186.71, "PBEsol": 186.37}, "shifts": [{"from": "the substrate's own line", "eV": {"r²SCAN": -0.06, "HSE06": -0.05, "PBEsol": -0.06}, "initial-state_part_in_r²SCAN_eV": -0.19, "final-state_part_in_r²SCAN_eV": 0.13}], "in_r²SCAN": {"bader_charge_without_and_with_the_hole_e": [2.65, 2.7], "range_of_the_like_atoms'_initial-state_shifts_from_this_one_eV": [0.0, 0.11], "correction_for_the_hole's_images_already_included_eV": 2.14}}], "agreement_of_the_functionals": {"shifts_whose_sign_they_agree_on": 6, "shifts_whose_sign_they_disagree_on": 0, "other_shifts_within_0.1_eV_of_zero_in_one_or_more": 1, "their_mean_span": "0.12 eV, or 6% of the shifts' mean size"}, "clean_face's_top_atoms'_binding_energies_in_r²SCAN_eV": ["O bonded to 2 Zr, 0.0 Å deep: 534.21", "Zr bonded to 6 O, 1.4 Å deep: 186.75", "O bonded to 3 Zr, 0.4 Å deep: 534.88", "Zr bonded to 7 O, 1.4 Å deep: 186.50", "O bonded to 4 Zr, 2.1 Å deep: 535.05", "O bonded to 3 Zr, 0.9 Å deep: 534.73", "O bonded to 3 Zr, 2.5 Å deep: 534.99"], "structure": {"about": "In Å, with z along the outward normal. The atoms with lines are numbered, and the rest of the species and the slab's nearest atoms follow.", "cell_ang": [[11.97, 0.0, 0.0], [-4.981, 11.115, 0.0], [0.0, 0.0, 20.0]], "atoms": ["O1 0.00 0.00 0.00", "O2 1.28 -0.10 0.73", "Zr3 -0.14 1.86 -1.81", "O4 -1.35 2.73 -0.20", "Zr5 2.77 0.03 -1.13", "H 1.34 -1.07 0.85", "H -1.45 2.06 0.50", "O 4.31 -0.89 -0.28", "O 1.62 -2.04 -0.90", "O 3.69 -0.78 -2.78", "O -1.57 0.38 -1.81", "O 1.68 1.98 -0.83", "O 4.10 1.70 -1.20", "Zr -2.95 3.72 -1.28", "O 0.96 0.08 -2.49", "Zr -0.31 -1.45 -1.65", "O 0.09 2.01 -4.03", "O 0.75 3.89 -2.27", "O -1.90 3.00 -2.78", "O -1.57 5.31 -1.18", "O -4.09 1.84 -0.84", "Zr 5.36 -1.73 -1.74", "O -2.26 -1.97 -1.20", "Zr 2.84 3.50 -1.50", "Zr 0.59 0.01 -4.61", "Zr 1.09 3.98 -4.37", "Zr -1.98 2.42 -4.81"]}, "run_times": ["the ground state of a slab in VASP, in PBEsol and then r²SCAN and then HSE06, with its answer to a field (112 atoms): 2,887 s on 16 vCPUs (AMD EPYC).", "a core hole of a slab in VASP, in PBEsol and then r²SCAN and then HSE06, 5 runs (112 atoms): 1,329 to 2,067 s each on 16 vCPUs (AMD EPYC)."]}